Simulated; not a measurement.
{"formula": "NbRuRhPd", "space_group": "Pmmm", "property": "optical response and colour of a metal", "method": {"name": "r²SCAN", "program": "dft", "known_error": "In our tests on 21 metals, its reflectance near 633 nm missed the measured one by 4 percentage points in the median, but by 19 to 28 in copper, TiN and AuAl₂, and in an earlier test by 38 in VN."}, "notes": ["The spectrum is that of independent particles, without local fields or spin–orbit coupling. The free electrons' damping isn't calculated, but taken as 0.1 eV. The transitions between bands are smeared by 0.1 eV, and their lifetimes, which would smooth peaks and dips, are left out.", "A reflectance is a flat surface's at normal incidence, and the colour is that of its mirror reflection in daylight. They and ε are means over polarisations. The film is free-standing and has that mean ε, and the sunlight is AM1.5G. The sphere is far smaller than the wavelength, and a value for a range is a mean over photon energy.", "The lowest plasmon is taken as the first energy at which ε₁ rises through zero with an ε₂ under 2, or under 5 if that zero is sharp. The strongest peak of energy loss can lie far higher. Over 8 eV ε₁ often grazes zero, so the plasmon can be many eV wide, and another zero could have counted. Its energy hasn't been tested against measurement."], "values": {"unscreened_plasma_energy_of_free_electrons_eV": 5.49, "least_unscreened_plasma_energy_over_polarisations_eV": 4.91, "polarisation_of_plasmon_and_onset": "along c", "lowest_plasmon_eV": 9.52, "interband_onset_eV": null, "reflectance_percent": {"450 nm": 65, "550 nm": 66, "633 nm": 67, "650 nm": 68}, "permittivity_at_633_nm": {"ε1": -2.4, "ε2": 50}, "interband_ε2": {"0.5 eV": 41, "0.75 eV": 41, "1 eV": 43, "1.25 eV": 39, "1.5 eV": 52, "2 eV": 48, "3 eV": 31, "5 eV": 7.9}, "plasmonic_quality_−ε1/ε2_at_633_nm": 0.05, "colour_CIELAB": {"L*": 85, "a*": 0, "b*": 1, "C*": 1}, "sunlight_absorbed_by_an_opaque_piece_percent": 34, "daylight_through_a_10_nm_film_percent": 8, "width_of_hyperbolic_range_eV": 0.0, "absorption_of_a_small_sphere_in_water_um2_per_um3": {"400 to 700 nm": 6.9, "700 to 1350 nm": 2.6}, "mean_interband_ε2_from_800_to_2500_nm": 43}, "structure": {"cell": {"a": 3.776, "b": 3.893, "c": 3.992}, "sites": [["Nb", "1a", 0, 0, 0], ["Ru", "1f", 0.5, 0.5, 0], ["Rh", "1d", 0.5, 0, 0.5], ["Pd", "1g", 0, 0.5, 0.5]], "relaxed_in": "r²SCAN", "starting_structure": "a calculated one from the Alexandria database"}, "ground_state": {"method": "r²SCAN", "program": "dft", "energy_above_hull_meV_per_atom": 53, "magnetic_order": "none"}, "notes_on_the_results": {"notes": ["The free electrons' plasma energy is 5.49 eV (4.9 along a, 5.3 along b and 6.2 along c). The plasmon is given for light polarised along c, where the crystal conducts best. That polarisation's ε₁ first rises through zero at 1.21 eV, but with an ε₂ of 34 that is too damped to count as a plasmon. The lowest zero that is sharp, or has little loss, is the plasmon at 9.52 eV.", "Up to 8 eV, the mean ε₂ of the transitions between bands has a local peak of 57 at 1.8 eV. For light polarised along c, the ε₂ of the transitions between bands is already over 1 at 0.3 eV, the lowest energy that is looked at, so no onset is given. A clear window, in which it stays under 1 just above the plasmon, is looked for only where the plasmon lies under 5 eV.", "At 633 nm, by axis, ε is −5.5 + 54i along a, −3.5 + 60i along b and 1.9 + 36i along c. Depending on the polarisation, it reflects 70% along a, 70% along b and 62% along c, a contrast of 9 points by the unrounded values.", "The absorption of a small sphere of it in water has no strong, clear peak between 0.5 and 5 eV, but rises to 47 μm² per μm³ by 5 eV. The sphere's plasmon needs ε₁ near −3.5 and a small ε₂.", "From 0.64 eV to 1.21 eV, ε₁ is negative for one polarisation and positive for another, and that is the widest of several such stretches. But to count as hyperbolic it has to be larger in size than ε₂ in both, and no such range is 0.05 eV wide. Within that stretch it comes nearest at 0.84 eV, where ε is 15 + 44i along a, 16 + 50i along b and −16 + 45i along c."]}, "run_times": {"this_property": ["r²SCAN single point with independent-particle optics (4 atoms, 1,024 k-points, 72 bands, k·p interpolation between the k-points): 57 s on 4 vCPUs (AMD EPYC)."]}}